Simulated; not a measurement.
{"formula": "SrAuVTe3", "space_group": "P2_1/m", "property": "magnetic ground state among collinear orders", "method": {"name": "r²SCAN+rVV10", "program": "dft", "known_error": "On metals of V to Ni other than oxides and halides in our tests, it told rightly whether a magnet has a net moment or is an antiferromagnet in 82 of 96, made strong magnets' net moments 14% too large on average, and gave moments to 13 of 22 that have no magnetic order. Its competing phases and elements may have used any of our builds. Put on one zero, their energies agreed within 0.13 meV per atom in nine of ten, but about one magnetic run in fifty ended in another state."}, "notes": ["The moments are spins alone, and a site's is that within a sphere whose radius is about 0.4 of its atom's shortest bond.", "A label such as Te1 counts that element's sites, in the structure's order.", "The values with spin–orbit coupling rest on a further run, with no atom moved and the spins started along c. All the others leave it out.", "The polarisation is averaged over about 0.1 eV.", "Moments that are too large can reverse the polarisation's sign, as they do in iron.", "In our tests, without rVV10, r²SCAN made most magnetic metals' net moments too large, a few by over half. A weak moment can be several times too large, and even a large one may not be real."], "caution": "Some of these results are doubtful; see the notes after them.", "values": {"magnetic_order": "ferromagnetic", "kind_of_order_is_decided_in_this_method": true, "net_moment_μB_per_formula_unit": 2.04, "magnetisation_T": 0.15, "site_moments_μB": {"V": 2.27, "Te1": -0.09, "Te2": -0.12, "Te3": -0.11}, "spin_polarisation_at_fermi_level_percent": 85, "with_spin_orbit": {"sizes_of_spin_moments_μB": {"V": 2.31}, "net_spin_moment_μB_per_formula_unit": 2.16}, "without_it_on_the_same_k_points": {"sizes_of_spin_moments_μB": {"V": 2.28}, "net_spin_moment_μB_per_formula_unit": 2.08}, "list_of_orders": [{"order": "parallel spins", "energy_meV_per_magnetic_atom": 0}, {"order": "spins opposed in none of the V–V pairs at 4.22 Å, none at 4.30 Å, half at 7.15 Å and none at 7.73 Å", "energy_meV_per_magnetic_atom": 4.1}, {"order": "spins opposed in none of the V–V pairs at 4.22 Å, none at 4.30 Å, all at 7.15 Å and none at 7.73 Å", "energy_meV_per_magnetic_atom": 14.1}, {"order": "spins opposed in none of the V–V pairs at 4.22 Å, none at 4.30 Å, none at 7.15 Å and all at 7.73 Å", "energy_meV_per_magnetic_atom": 32}, {"order": "spins opposed in all of the V–V pairs at 4.22 Å, half at 4.30 Å, half at 7.15 Å and half at 7.73 Å", "energy_meV_per_magnetic_atom": 74}]}, "structure": {"cell": {"a": 8.118, "b": 4.221, "c": 9.792, "beta": 103.41}, "sites": [["Sr", "2e", 0.202, 0.25, 0.2654], ["Au", "2e", 0.083, 0.25, 0.5882], ["V", "2e", 0.6724, 0.25, 0.1644], ["Te", "2e", 0.1074, 0.25, 0.8714], ["Te", "2e", 0.5633, 0.25, 0.8663], ["Te", "2e", 0.7073, 0.25, 0.4538]], "relaxed_in": "r²SCAN+rVV10", "starting_structure": "a calculated one from the Open Quantum Materials Database"}, "ground_state": {"method": "r²SCAN+rVV10", "program": "dft", "energy_above_hull_meV_per_atom": 119}, "notes_on_the_results": {"notes": ["By their coarse meshes of k-points, the list's energies can be several meV off.", "This is the lowest state found from 11 collinear starts. The list's distances and energies, per V, are from rougher runs with fewer k-points, on the structure relaxed from parallel spins. With the full k-points, and relaxed only where that promised a gain, the best other state lies 4.5 meV per V higher. The list leaves out further states, from +36 up.", "It isn't a half-metal: the minority spin has a gap of 0.55 eV, but the Fermi level lies 0.22 eV below it."]}}